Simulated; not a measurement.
{"formula": "Sr3V2H2O5", "space_group": "Immm", "property": "band gap and magnetic moments under pressure", "method": {"name": "r²SCAN, from cells of slightly less and more volume with the shape and atoms relaxed, at 0 K", "program": "dft", "known_error": "In our tests of r²SCAN on nine mostly stiff crystals without moments, the gap's dE/d ln V was on average 1.0 eV from the measured one and its dE/dP 7 meV per GPa, though a soft crystal's error per GPa can be many times that, and those tests say nothing of a magnet's slopes."}, "notes": ["The remaining notes are on the crystal's structure and ground state.", "r²SCAN can choose the wrong magnetic order, or give one to a crystal that really has none."], "caution": "The crystal's structure or ground state is in some doubt; see the notes after the results.", "values": {"gap_slope_with_pressure_meV_per_GPa": -16.4, "gap_slope_with_log_volume_eV": 2.0, "least_direct_gap_slope_with_log_volume_eV": 1.41, "log_moment_slope_with_log_volume": 0.33, "hydrostatic_bulk_modulus_GPa": 122}, "structure": {"cell": {"a": 3.66, "b": 3.908, "c": 20.593}, "sites": [["Sr", "2a", 0, 0, 0], ["Sr", "4i", 0, 0, 0.1861], ["V", "4i", 0, 0, 0.4035], ["O", "2c", 0.5, 0.5, 0], ["O", "4i", 0, 0, 0.3071], ["O", "4j", 0.5, 0, 0.0951], ["H", "4j", 0.5, 0, 0.4037]], "relaxed_in": "r²SCAN", "starting_structure": "a calculated one from the Materials Cloud three-dimensional crystals database, as copied in the data set Massive Atomic Diversity"}, "ground_state": {"method": "r²SCAN", "program": "dft", "energy_above_hull_meV_per_atom": 0, "band_gap_eV": 0.71, "magnetic_order": "antiferromagnetic"}, "notes_on_the_results": {"notes": ["With 2% less and more volume (steps of 0.02 in ln V), and the shape and atoms relaxed, in the same magnetic order, the pressure changes by +2.54 and −2.33 GPa, which is a bulk modulus of 122 GPa. Each 1% of volume changes a by 0.46%, b by 0.26% and c by 0.28%.", "The r²SCAN gap changes by −40 meV when squeezed and by +40 meV when stretched, so dE/d ln V is 2.00 eV and dE/dP is −16.4 meV per GPa.", "The least direct gap changes by −29 meV when squeezed and by +28 meV when stretched, so its dE/d ln V is 1.41 eV and its dE/dP is −11.6 meV per GPa.", "The integral of the spin density's size, which is 0.33 μB per atom, changes by −0.67% when squeezed and by +0.65% when stretched, so d ln m/d ln V is 0.33.", "The remaining notes are on the crystal's structure and ground state.", "Without a U, the gap in r²SCAN of a compound with moments on an open d shell can be several times too narrow."]}, "run_times": {"this_property": ["r²SCAN relaxation in a fixed cell, 7 runs (24 atoms, 162 k-points, spin-polarised): from 23 s (1 step) to 40 s (4 steps) on 16 vCPUs (AMD EPYC), summing to 3.7 min.", "r²SCAN single point with band energies, 3 runs (24 atoms, 162 k-points, bands at 40 k-points, spin-polarised): 22 to 32 s each on 16 vCPUs (AMD EPYC), summing to 77 s.", "Together these used 80 vCPU-minutes."]}}